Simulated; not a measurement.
{"conductor": "Rh (fcc)", "boundary": "Σ21 (111) twist boundary", "disorientation_deg": 21.8, "series": ["The resistance of grain boundaries in Rh (fcc): twist on (111)", "The resistance of the Σ21 (111) twist boundary in cubic conductors"], "method": "Landauer transmission at zero bias between two semi-infinite perfect crystals, from plane-wave PAW DFT in our DFT code, in r²SCAN, PBEsol and LAK (the meta-GGA of Lebeda, Aschebrock and Kümmel), all on one structure. The junction's potential comes from a slab of 161 atoms, with about 15 Å or more of each crystal, k-points that span 38 Å or more, a Gaussian smearing of 0.1 eV and no search for lower electronic states. The program then solved that slab again with Fermi–Dirac occupations at 300 K, on k-points that it chose for an error of 1% in the resistance (256 inequivalent ones in r²SCAN, where the table of runs counts the first run's). Each crystal's potential comes from a bulk run of its own. The plane waves fade out smoothly around 450 eV in r²SCAN, 360 eV in PBEsol and 570 eV in LAK. The conductance per area, G, is averaged over the electrons' energies at 300 K, with the atoms at rest, and is summed over 623 inequivalent k-points in r²SCAN, which the program refined. With G₁ and G₂ the perfect crystals' ballistic conductances, the specific resistance is 1/G − (1/G₁ + 1/G₂)/2, a formula that takes the arriving electrons' directions to be randomised. 1 fΩ m² is 10⁻¹⁵ Ω m².", "structure_found_by": "The clean boundary is flat, ordered and at 0 K. 1,277 trials on interatomic potentials, ranked by the learned potential PET-MAD, proposed its forms. r²SCAN relaxed the best in a periodic bicrystal, whose boundaries are about 14 Å apart, and this is the lowest that ended soundly, or the simplest that ties with it. It was then set between two perfect crystals at r²SCAN's lattice, which were held at the offset of that bicrystal's grains, and r²SCAN relaxed the 20 Å between them again, in a slab with about 7 Å or more of each.", "tests": "On 15 ordered grain boundaries in 11 conductors, 25 Å of each crystal in the slab changed the resistance by at most 0.5%. Relaxing a region about 10 Å thicker around each of those boundaries changed its resistance by at most 2%. As a second code, SIESTA with TBtrans repeated 200 of our smaller ordered boundaries in PBEsol, on the same structures and by the same formula. Of those, 95 had a guest, and 183 were drawn at random. It gave no result on 2 more. Our DFT code's whole resistance differed from SIESTA's by a median 1.3%, and by at most 20%.", "lab_check": "This method missed its lab check. As a share of what measured polycrystals show for each boundary crossed, which is itself uncertain by up to twofold, the median resistance of clean coincidence boundaries was about 90% in Al, 20% in Cu and 20% in Ni. Against less certain measurements it was about 50% in Au and 80% in Mo. Aluminium's coherent twin resisted 9 times as much as in its one measurement, in each of two programs. Earlier studies by this method missed too, as real boundaries in bulk metals resisted more than the calculated ones.", "results": {"r²SCAN": {"specific_resistance_fOhm_m2": 0.281, "conductance_per_fOhm_m2": 1.364, "perfect_crystal's_ballistic_conductance_per_fOhm_m2": 2.21, "percent_of_channels_reflected": 38.4, "percent_that_must_reflect_for_want_of_a_channel_at_the_same_wavevector_of_this_cell": 5.0, "program's_estimate_of_the_k_sum's_error_in_the_conductance_percent": 0.5}, "PBEsol": {"specific_resistance_fOhm_m2": 0.285, "conductance_per_fOhm_m2": 1.353, "perfect_crystal's_ballistic_conductance_per_fOhm_m2": 2.2, "percent_of_channels_reflected": 38.5, "percent_that_must_reflect_for_want_of_a_channel_at_the_same_wavevector_of_this_cell": 5.0, "program's_estimate_of_the_k_sum's_error_in_the_conductance_percent": 0.6}, "LAK": {"specific_resistance_fOhm_m2": 0.276, "conductance_per_fOhm_m2": 1.383, "perfect_crystal's_ballistic_conductance_per_fOhm_m2": 2.24, "percent_of_channels_reflected": 38.1, "percent_that_must_reflect_for_want_of_a_channel_at_the_same_wavevector_of_this_cell": 5.0, "program's_estimate_of_the_k_sum's_error_in_the_conductance_percent": 0.5}}, "range_across_methods_as_percent_of_their_mean": 3.2, "resistivity_that_one_such_boundary_across_a_line_every_10_nm_would_add_uOhm_cm": {"r²SCAN": 2.81, "PBEsol": 2.85, "LAK": 2.76}, "copper_calculated_likewise": {"boundary": "Σ21 (111) twist boundary", "specific_resistance_fOhm_m2": {"r²SCAN": 0.101, "PBEsol": 0.103, "LAK": 0.102}, "this_boundary's_over_that": {"r²SCAN": 2.8, "PBEsol": 2.8, "LAK": 2.7}}, "the_boundary": {"about": "In r²SCAN, for the clean boundary in the periodic bicrystal. A bond joins atoms within 3.24 Å. An atom is disturbed if its neighbours lie, as a root mean square, over a tenth of the shortest bond from their places in either grain.", "lattice_constants_A": [3.801, 3.801, 3.801], "energy_J_m2": 0.679, "excess_volume_A3_per_A2": 0.1, "repeat's_area_A2": 43.8, "the_boundary's_plane_is": "no mirror or glide plane", "disturbed_atoms_per_nm2": 32.0, "net_bonds_missing_per_nm2": 6.9, "shortest_distances_A": {"bicrystal": {"Rh–Rh": 2.45}, "bulk": {"Rh–Rh": 2.69}}}, "its_electrons": {"method": "r²SCAN", "percent_reflected_at_0.15_eV_below_the_Fermi_level_at_it_and_0.15_eV_above": [38, 38, 39], "least_and_most_Bader_charge_e": {"between_the_crystals": {"Rh": [-0.03, 0.02]}, "in_the_lower_crystal": {"Rh": 0.0}}}, "structure": {"repeat_in_the_plane_A": [[6.1577, 3.5552, 0.0], [-6.1577, 3.5552, 0.0]], "lower_crystal": {"fills_the_heights_below_A": 3.356, "vectors_A": [[0.8797, -2.5394, 0.0], [2.639, -0.5079, 0.0], [1.1729, -1.0158, 2.1943]], "atoms_A": [["Rh", 3.519, 4.063, 6.647]]}, "atoms_between_A": [["Rh", 2.347, 5.077, 4.46], ["Rh", -1.172, 1.014, 4.458], ["Rh", -4.691, 4.061, 4.46], ["Rh", -2.051, 3.555, 4.46], ["Rh", 0.587, 3.046, 4.459], ["Rh", 3.225, 2.538, 4.457], ["Rh", -0.292, 5.586, 4.459], ["Rh", 3.52, 4.059, 6.65], ["Rh", -1.757, 5.076, 6.651], ["Rh", -0.879, 2.539, 6.654], ["Rh", 0.882, 4.568, 6.654], ["Rh", 0.004, -0.001, 6.652], ["Rh", 1.76, 2.029, 6.653], ["Rh", -3.517, 3.045, 6.653], ["Rh", 4.696, 3.044, 8.83], ["Rh", -2.347, 2.025, 8.842], ["Rh", 0.294, 1.525, 8.846], ["Rh", 2.054, 3.549, 8.849], ["Rh", -3.22, 4.567, 8.848], ["Rh", 1.175, 6.094, 8.854], ["Rh", -0.579, 4.062, 8.857], ["Rh", -1.18, 1.006, 11.024], ["Rh", -2.05, 3.54, 11.03], ["Rh", 3.246, 2.533, 11.03], ["Rh", -4.691, 4.071, 11.037], ["Rh", -0.286, 5.595, 11.041], ["Rh", 2.34, 5.066, 11.046], ["Rh", 0.592, 3.047, 11.052], ["Rh", -3.52, 3.045, 13.163], ["Rh", 1.806, 2.046, 13.198], ["Rh", -1.73, 5.028, 13.2], ["Rh", -0.887, 2.497, 13.208], ["Rh", 0.007, 0.043, 13.223], ["Rh", 3.495, 4.047, 13.243], ["Rh", 0.845, 4.588, 13.276], ["Rh", -0.66, 3.69, 15.486], ["Rh", -1.515, 1.121, 15.506], ["Rh", 2.012, 4.139, 15.541], ["Rh", 3.693, 2.139, 15.542], ["Rh", 0.245, 6.138, 15.555], ["Rh", 1.063, 1.58, 15.565], ["Rh", -3.299, 3.14, 15.595], ["Rh", 0.802, 3.133, 17.707], ["Rh", -1.82, 2.628, 17.711], ["Rh", -0.966, 5.169, 17.717], ["Rh", -3.6, 4.662, 17.722], ["Rh", 1.696, 5.668, 17.727], ["Rh", 3.456, 3.649, 17.73], ["Rh", -0.081, 0.579, 17.73], ["Rh", -2.127, 4.149, 19.903], ["Rh", 0.509, 4.653, 19.901], ["Rh", 2.269, 2.629, 19.91], ["Rh", -4.765, 3.637, 19.91], ["Rh", -0.364, 2.116, 19.911], ["Rh", 3.157, 5.165, 19.916], ["Rh", 4.912, 3.131, 19.929], ["Rh", 0.222, 6.178, 22.107], ["Rh", -3.297, 3.132, 22.105], ["Rh", -0.658, 3.639, 22.105], ["Rh", 1.98, 4.149, 22.104], ["Rh", -1.537, 1.1, 22.108], ["Rh", 1.103, 1.608, 22.105], ["Rh", -2.42, 5.669, 22.105]], "upper_crystal": {"fills_the_heights_above_A": 23.209, "vectors_A": [[1.7593, -2.0315, 0.0], [2.639, 0.5079, 0.0], [1.4661, -0.5079, 2.1943]], "atoms_A": [["Rh", 4.914, 3.13, 19.917]]}}, "run_times": ["r²SCAN relaxation between two leads, in our DFT code (105 atoms): 18 s on one H200.", "r²SCAN transmission in our DFT code (161 atoms): 2,000 s on one H200.", "PBEsol transmission in our DFT code (161 atoms): 597 s on one H200.", "LAK transmission in our DFT code (161 atoms): 4,298 s on one H200."]}